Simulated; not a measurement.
{"formula": "GeVF4", "space_group": "Pmn2_1", "property": "piezoelectric response", "method": {"name": "r²SCAN+U (U = 1 eV on V), from the Berry phases and stresses of strained cells, the Born charges and the vibrations at Γ, at 0 K", "program": "dft", "known_error": "In our tests of r²SCAN on three crystals like wurtzite, d₃₃ was 2 to 20% from the measured one, and a soft crystal's coefficients, or those whose electrons' and atoms' parts largely cancel, can be much further off; none of those tests was on a magnet."}, "notes": ["The remaining notes are on the crystal's structure and ground state.", "In our tests on five chlorides and bromides, the gap in r²SCAN with a U was up to 1.5 eV too narrow. We have tested no fluoride, whose gap may be several eV too narrow.", "r²SCAN+U can choose the wrong magnetic order, or give one to a crystal that really has none."], "caution": "The crystal's structure or ground state is in some doubt; see the notes after the results.", "values": {"largest_longitudinal_e_C_per_m2": null, "largest_longitudinal_d_pC_per_N": null, "largest_shear_d_pC_per_N": null, "size_of_hydrostatic_d_pC_per_N": null, "largest_longitudinal_g_mV_m_per_N": null, "largest_thickness_coupling_k2_percent": null, "largest_shear_thickness_coupling_k2_percent": null, "largest_clamped_film_e31f_C_per_m2": null, "largest_harvesting_figure_GPa": null, "e_C_per_m2": null, "d_pC_per_N": null}, "structure": {"cell": {"a": 5.488, "b": 5.584, "c": 5.404}, "sites": [["Ge", "2a", 0, 0.0767, 0], ["V", "2a", 0, 0.5339, 0.429], ["F", "2a", 0, 0.2733, 0.6849], ["F", "2a", 0, 0.8921, 0.3324], ["F", "4b", 0.222, 0.3295, 0.1632]], "relaxed_in": "r²SCAN+U (U = 1 eV on V)", "starting_structure": "a calculated one from the Alexandria database"}, "ground_state": {"method": "r²SCAN+U", "program": "dft", "energy_above_hull_meV_per_atom": 236, "magnetic_order": "ferromagnetic", "kind_of_order_is_decided_in_this_method": false}, "notes_on_the_results": {"notes": ["No reliable coefficients were found. A vibration at Γ is imaginary, at 54i cm⁻¹, so in r²SCAN+U the crystal would distort, unless zero-point motion or heat holds it. The response to a strain is given only at a minimum. That vibration's kinetic energy is 94% F. Moving the atoms along the vibration at 54i cm⁻¹ would lower the space group to P2_1.", "The remaining notes are on the crystal's structure and ground state.", "The magnetic order is undecided, since the lowest states are too close to rank with confidence.", "The gap depends on the order: in r²SCAN+U and on the same k-points, another state, with opposed spins and no net moment, has a gap that is 0.13 eV wider."]}, "run_times": {"this_property": ["r²SCAN+U finite-difference Γ-point phonons with their ground state (12 atoms, 96 k-points, spin-polarised): 3.4 min on 16 vCPUs (Intel Xeon).", "r²SCAN+U single point with Berry-phase polarisation (12 atoms, 6×6×6 k-mesh, spin-polarised): 45 s on 4 vCPUs (Intel Xeon).", "r²SCAN+U single point with Berry-phase polarisation, 22 runs (12 atoms, 6×6×6 k-mesh, spin-polarised): 10 to 34 s each on 16 vCPUs, summing to 7.8 min.", "HSE06 single point (12 atoms, 36 k-points, spin-polarised): 27 s on 16 vCPUs (AMD EPYC).", "HSE06 DFPT permittivity and Born charges with their ground state (12 atoms, 36 k-points, further k-points of its own for the field's response, spin-polarised): 6.9 min on 16 vCPUs (Intel Xeon).", "Together these used 5.0 vCPU-hours."]}}